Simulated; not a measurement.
{"formula": "KNi2P2", "space_group": "C2/m", "property": "optical response and colour of a metal", "method": {"name": "r²SCAN", "program": "dft", "known_error": "In our tests on 21 metals, its reflectance near 633 nm missed the measured one by 4 percentage points in the median, but by 19 to 28 in copper, TiN and AuAl₂, and in an earlier test by 38 in VN."}, "notes": ["The spectrum is that of independent particles, without local fields or spin–orbit coupling. The free electrons' damping isn't calculated, but taken as 0.1 eV. The transitions between bands are smeared by 0.1 eV, and their lifetimes, which would smooth peaks and dips, are left out.", "A reflectance is a flat surface's at normal incidence, and the colour is that of its mirror reflection in daylight. They and ε are means over polarisations. The film is free-standing and has that mean ε, and the sunlight is AM1.5G. The sphere is far smaller than the wavelength, and a value for a range is a mean over photon energy.", "The lowest plasmon is taken as the first energy at which ε₁ rises through zero with an ε₂ under 2, or under 5 if that zero is sharp. The strongest peak of energy loss can lie far higher. Over 8 eV ε₁ often grazes zero, so the plasmon can be many eV wide, and another zero could have counted. Its energy hasn't been tested against measurement."], "structure": {"cell": {"a": 5.05, "b": 6.198, "c": 6.377, "beta": 108.73}, "sites": [["K", "2a", 0, 0, 0], ["Ni", "4h", 0, 0.203, 0.5], ["P", "4i", 0.3717, 0, 0.638]], "relaxed_in": "r²SCAN", "starting_structure": "a calculated one from the Alexandria database"}, "values": {"unscreened_plasma_energy_of_free_electrons_eV": 3.27, "least_unscreened_plasma_energy_over_polarisations_eV": 0.53, "polarisation_of_plasmon_and_onset": "in the direction in which the crystal conducts best", "lowest_plasmon_eV": 14.31, "interband_onset_eV": null, "reflectance_percent": {"450 nm": 40, "550 nm": 46, "633 nm": 50, "650 nm": 50}, "permittivity_at_633_nm": {"ε1": -2.1, "ε2": 18}, "interband_ε2": {"0.5 eV": 6.2, "0.75 eV": 7.5, "1 eV": 8.1, "1.25 eV": 9.2, "1.5 eV": 12, "2 eV": 16, "3 eV": 5.7, "5 eV": 4.8}, "plasmonic_quality_−ε1/ε2_at_633_nm": 0.12, "colour_CIELAB": {"L*": 74, "a*": 1, "b*": 8, "C*": 8}, "sunlight_absorbed_by_an_opaque_piece_percent": 57, "daylight_through_a_10_nm_film_percent": 38, "width_of_hyperbolic_range_eV": 0.56, "absorption_of_a_small_sphere_in_water_um2_per_um3": {"400 to 700 nm": 21, "700 to 1350 nm": 5.4}, "mean_interband_ε2_from_800_to_2500_nm": 8.8}, "ground_state": {"method": "r²SCAN", "program": "dft", "energy_above_hull_meV_per_atom": 0, "magnetic_order": "none"}, "notes_on_the_results": {"notes": ["The free electrons' plasma energy is 3.27 eV (4.4 along a, 3.5 along b and 0.5 perpendicular to the ab plane). The plasmon is given for light polarised in the direction in which the crystal conducts best. That polarisation's ε₁ first rises through zero at 1.08 eV, but with an ε₂ of 9.5 that is too damped to count as a plasmon. The lowest zero that is sharp, or has little loss, is the plasmon at 14.31 eV.", "Up to 8 eV, the mean ε₂ of the transitions between bands has local peaks of 21 at 1.8 eV, 5.2 at 4.8 eV and 5.7 at 6.8 eV. For light polarised in the direction in which the crystal conducts best, the ε₂ of the transitions between bands is already over 1 at 0.3 eV, the lowest energy that is looked at, so no onset is given. A clear window, in which it stays under 1 just above the plasmon, is looked for only where the plasmon lies under 5 eV.", "At 633 nm, by axis, ε is −7.7 + 20i at 6° from a, −5.1 + 27i along b and 6.5 + 5.3i nearly perpendicular to the ab plane. Depending on the polarisation, the reflectance runs from 26 to 62%, a contrast of 36 points.", "Between 0.5 and 5 eV, a small sphere of it in water absorbs with its most prominent peak at 3.48 eV, where its cross-section for each volume is 54 μm² per μm³ and ε is −2.4 + 3.5i for the polarisation that absorbs most. The sphere's plasmon needs ε₁ near −3.5 and a small ε₂.", "From 0.3 eV, the lowest energy that is looked at, to 0.86 eV the crystal is hyperbolic: ε₁ is negative for one polarisation and positive for another, and in both larger in size than ε₂. The loss matters least at 0.49 eV, where ε is −64 + 21i along a and 7.4 + 0.91i perpendicular to the ab plane. Its upper end is set by the negative ε₁, and just beyond it ε is −9.0 + 9.1i along a."]}, "run_times": {"this_property": ["r²SCAN single point with independent-particle optics (5 atoms, 700 k-points, 69 bands, k·p interpolation between the k-points): 34 s on 4 vCPUs (AMD EPYC)."]}}